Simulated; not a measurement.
{"formula": "BaFe2Se3", "space_group": "Pmc2_1", "property": "Bader charges", "method": {"name": "r²SCAN+rVV10, with Bader's analysis of the density", "program": "our DFT code", "known_error": "In our tests on over 100 crystals, our DFT code's and VASP's mean charges of an element differed by 0.01 e in the median, and by about 0.3 e at most, in perchlorates, where our DFT code's match a calculation with all the electrons."}, "notes": ["Sites are numbered by element in the order of the structure's list, and are given only where an element's atoms differ by 0.05 e or more.", "A Bader charge is not an oxidation state: in a salt it's usually smaller, and in an alloy it also counts how the atoms share the space.", "Our own script averages the atoms' charges, and gives any maximum of the density on a bond between two like atoms of a non-metal or metalloid to those atoms.", "The remaining notes are on the crystal's structure and ground state.", "Without a U, the gap in r²SCAN+rVV10 of a compound with moments on an open d shell can be several times too narrow.", "r²SCAN+rVV10 can choose the wrong magnetic order, or give one to a crystal that really has none."], "values": {"mean_charges_e": {"Ba": 1.52, "Fe": 0.75, "Se": -1.01}, "charges_of_unlike_sites_e": {"Se1": -1.1, "Se2": -0.89, "Se3": -1.06, "Se4": -1.02, "Se5": -0.92, "Se6": -1.05}, "mean_basin_volumes_Å3": {"Ba": 28.2, "Fe": 12.6, "Se": 31.7}}, "structure": {"cell": {"a": 5.374, "b": 9.146, "c": 12.08}, "sites": [["Ba", "2a", 0, 0.2239, 0], ["Ba", "2b", 0.5, 0.2711, 0.3681], ["Fe", "4c", 0.2638, 0.1114, 0.6797], ["Fe", "4c", 0.2647, 0.3971, 0.6956], ["Se", "2a", 0, 0.0608, 0.2775], ["Se", "2a", 0, 0.2676, 0.5656], ["Se", "2a", 0, 0.4838, 0.3292], ["Se", "2b", 0.5, 0.0115, 0.0403], ["Se", "2b", 0.5, 0.2396, 0.8267], ["Se", "2b", 0.5, 0.4248, 0.093]], "relaxed_in": "r²SCAN+rVV10", "starting_structure": "a measured one from the Crystallography Open Database"}, "ground_state": {"method": "r²SCAN+rVV10", "program": "our DFT code", "energy_above_hull_meV_per_atom": 0, "magnetic_order": "antiferromagnetic"}, "notes_on_the_results": {"notes": ["The remaining notes are on the crystal's structure and ground state.", "The crystal's relaxation began in space group Pnma with 24 atoms in the primitive cell, and didn't keep that symmetry."]}, "run_times": {"this_property": ["Our DFT code, r²SCAN+rVV10 single point with Bader charges (48 atoms, 36 k-points, spin-polarised): 5.8 min on 16 vCPUs (AMD EPYC)."]}}